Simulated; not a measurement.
{"formula": "Bi2MgS4", "space_group": "C2/m", "property": "surface energy and band edges", "of": {"face": "(3 1 -2)", "termination": "S, with Bi at 0.29 Å beneath it as cut"}, "method": {"name": "r²SCAN on a slab, with HSE06 for the band edges that are marked so", "program": "dft", "known_error": "In our tests on ten faces, ionisation energies were on average 0.4 eV off in HSE06 and 0.8 in r²SCAN, and up to 1.1 and 1.7 too low (MgO), and seven faces' affinities 0.3 and 0.4 eV off on average, and up to 0.9 and 1.2; the surface energy is untested."}, "notes": ["The cut breaks 6.7 Bi–S (2.69 to 3.04 Å) and 3.4 Mg–S (2.65 to 2.68 Å) bonds per nm², for the two new faces together.", "The slab is bare and stoichiometric. A learned potential (PET-OMat) chose its cut and starting positions, from which r²SCAN relaxed it, with its middle held. A reconstruction may have been missed.", "The remaining notes are on the crystal's structure and ground state.", "Without spin–orbit coupling, the gap in r²SCAN of a compound of Pb, Bi or Po can be far wider than the real one, as it is in PbTe and Bi₂Te₃.", "With spin–orbit coupling a gap in r²SCAN is usually too narrow, so it needn't be nearer the real one than the gap without."], "caution": "Some of these results are doubtful; see the notes after them.", "structure": {"cell": {"a": 12.774, "b": 3.919, "c": 15.033, "beta": 114.83}, "sites": [["Bi", "4i", 0.222, 0, 0.37], ["Bi", "4i", 0.3532, 0, 0.1367], ["Mg", "2a", 0, 0, 0], ["Mg", "2c", 0, 0, 0.5], ["S", "4i", 0.0099, 0, 0.1717], ["S", "4i", 0.1659, 0, 0.6766], ["S", "4i", 0.3441, 0, 0.9605], ["S", "4i", 0.3936, 0, 0.5476]], "relaxed_in": "r²SCAN", "starting_structure": "a calculated one from the Open Quantum Materials Database", "slab": {"atoms": 84, "thickness_A": 17.2, "surface_cell": {"a": 8.68, "b": 13.78, "gamma": 95.3}}}, "values": {"surface_energy_J_per_m2": 0.35, "ionisation_energy_eV": 5.37, "electron_affinity_eV": 3.38, "ionisation_energy_hse06_eV": 5.62, "electron_affinity_hse06_eV": 3.29, "gap_at_face_eV": 1.98, "tensile_surface_stress_averaged_over_directions_N_per_m": 0.3, "outer_atoms_move_out_from_slab_middle_A": {"S": 0.05}}, "ground_state": {"method": "r²SCAN", "program": "dft", "energy_above_hull_meV_per_atom": 0, "magnetic_order": "none"}, "notes_on_the_results": {"notes": ["The surface energy isn't converged with thickness: a thinner slab gives 0.41 J/m².", "The surface stress isn't converged with thickness: a thinner slab gives 0.0 N/m.", "The values leave out spin–orbit coupling, which takes the crystal's gap from 1.98 to 1.45 eV, and can move both band edges."]}, "run_times": {"this_property": ["The learned potential PET-OMat, first guess at the structure, which DFT may not use (14 atoms): 7 s on 4 vCPUs (AMD EPYC).", "The learned potential PET-OMat, screening and relaxations of candidate slabs, 3 runs (at most 128 atoms): from 46 s (1 face) to 5.2 min (15 faces) on 16 vCPUs (AMD EPYC), summing to 7.8 min.", "r²SCAN single point, 7 runs (cell with vacuum): from 14 s (56 atoms, 6 k-points) to 61 s (84 atoms, 6 k-points) on 16 vCPUs, summing to 3.4 min.", "r²SCAN single point, 6 runs: from 15 s (14 atoms, 8 k-points, cell with vacuum) to 63 s (28 atoms, 10 k-points, cell with vacuum) on 4 vCPUs (Intel Xeon), summing to 3.1 min.", "r²SCAN relaxation in a fixed cell, 6 runs (cell with vacuum): from 7 s (14 atoms, 15 k-points, 6 steps) to 75 s (84 atoms, 4 k-points, 8 steps) on 16 vCPUs, summing to 4.4 min.", "r²SCAN single point with band energies, 3 runs (cell with vacuum): from 58 s (28 atoms, 18 k-points, bands at 32 k-points) to 3.0 min (84 atoms, 6 k-points, bands at 17 k-points) on 16 vCPUs (Intel Xeon), summing to 5.1 min.", "r²SCAN single point with band energies (14 atoms, 36 k-points, bands at 1 k-point): 14 s on 4 vCPUs (Intel Xeon).", "HSE06 single point with band energies (14 atoms, 36 k-points, bands at 6 k-points): 34 s on 16 vCPUs (Intel Xeon).", "HSE06 single point, 3 runs (cell with vacuum): from 21 s (14 atoms, 8 k-points) to 2.5 min (56 atoms, 2 k-points) on 16 vCPUs (Intel Xeon), summing to 5.3 min.", "Together these used 7.3 vCPU-hours.", "These runs were for 3 cuts of its faces together."]}}